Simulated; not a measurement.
{"formula": "Sr3Au2Sn3", "space_group": "Cmcm", "property": "relaxed structure and formation energy", "method": {"name": "r²SCAN", "program": "dft", "known_error": "On alloys and other crystals with few anions or none in our tests, it missed measured formation enthalpies by 0.05 eV per atom and volumes by 1.5% on average. Its competing phases and elements may have used any of our builds. Put on one zero, their energies agreed within 0.13 meV per atom in nine of ten, but about one magnetic run in fifty ended in another state."}, "notes": ["A learned potential took the relaxation's first steps, and DFT finished it. No distortion of lower symmetry was looked for, except any that an order of spins or orbitals brings, so the crystal may be unstable against one.", "The values with spin–orbit coupling rest on a further run, with no atom moved. All the others leave it out.", "The hull is built from a list of measured and predicted phases of these elements, in the same method. Most of those were relaxed by a learned potential and then loosely by DFT, which in a few left the potential's cell as it was.", "In our tests the cohesive energies of 22 transition metals missed by 0.4 eV per atom on average, and a compound carries its elements' errors in proportion.", "The states at the Fermi level are averaged over about 0.1 eV.", "A label such as Sr1 counts that element's sites, in the structure's order.", "The formation energy is relative to fcc Sr (ferromagnetic in r²SCAN, unlike the real metal; the moments lower that metal by about 8 meV per Sr atom), fcc Au and grey Sn.", "Our list of phases has no other structure of this formula, so none was compared.", "r²SCAN puts grey tin, the reference for Sn, about 0.1 eV per atom too far below white tin, the metal (against the real difference in Mehl et al., arXiv:2010.07168). So a metal's formation energy can be about 0.1 eV too high for each Sn atom, as our fit to measured intermetallics also finds, with a wide scatter. That changes its energy above the hull only where elemental Sn is a competing phase."], "values": {"formation_energy_eV_per_atom": -0.777, "energy_above_hull_meV_per_atom": 33, "cohesive_energy_eV_per_atom": 3.53, "band_gap_eV": 0.0, "states_at_fermi_level_per_eV_per_atom": 0.4, "unenhanced_sommerfeld_coefficient_mJ_per_K2_per_mol_of_atoms": 0.95, "density_g_per_cm3": 7.41, "volume_Å3_per_atom": 28.39, "magnetic_order": "none", "formation_energy_with_spin_orbit_eV_per_atom": -0.786, "band_gap_with_spin_orbit_eV": 0.0, "states_at_fermi_level_with_spin_orbit_per_eV_per_atom": 0.41, "dimensions_of_bonding": 3, "is_polar": false, "nearest_neighbours_Å": {"Au–Sn": 2.8, "Sr–Sn": 3.37, "Sr–Au": 3.38}, "neighbours": {"Sr1": "5 Sn (2 at 3.37, 1 at 3.44 and 2 at 3.49 Å), 4 Au at 3.48 Å and 6 Sr (2 at 3.95 and 4 at 4.20 Å)", "Sr2": "4 Au (1 at 3.38, 2 at 3.41 and 1 at 3.68 Å), 7 Sn at 3.39 to 3.66 Å and 4 Sr (1 at 3.95, 1 at 4.18 and 2 at 4.20 Å)", "Au": "4 Sn (2 at 2.80, 1 at 2.84 and 1 at 3.09 Å) and 6 Sr at 3.38 to 3.68 Å", "Sn1": "2 Au at 2.84 Å (114° apart) and 7 Sr (2 at 3.37, 4 at 3.43 and 1 at 3.44 Å)", "Sn2": "3 Au (2 at 2.80 and 1 at 3.09 Å), 1 Sn at 3.01 Å and 6 Sr at 3.39 to 3.66 Å"}, "lowest_mixture_of_other_formulas": [{"formula": "SrAuSn", "space_group": "Pnma", "share_of_atoms": 0.75, "formation_energy_eV_per_atom": -0.815, "structure_is_from": "the Materials Project"}, {"formula": "SrSn", "space_group": "Cmcm", "share_of_atoms": 0.25, "formation_energy_eV_per_atom": -0.795, "structure_is_from": "the Materials Project"}], "energy_above_that_mixture_meV_per_atom": 33}, "structure": {"cell": {"a": 4.819, "b": 11.593, "c": 16.259}, "sites": [["Sr", "4c", 0, 0.1282, 0.25], ["Sr", "8f", 0, 0.4062, 0.1098], ["Au", "8f", 0, 0.3021, 0.6037], ["Sn", "4c", 0, 0.8318, 0.25], ["Sn", "8f", 0, 0.1201, 0.0354]], "relaxed_in": "r²SCAN", "before_relaxation": {"source": "a calculated one from the Alexandria database", "space_group": "Cmcm", "cell": {"a": 4.856, "b": 11.65, "c": 16.348}, "sites": [["Sr", "4c", 0, 0.1305, 0.25], ["Sr", "8f", 0, 0.4078, 0.1103], ["Au", "8f", 0, 0.301, 0.6044], ["Sn", "4c", 0, 0.8355, 0.25], ["Sn", "8f", 0, 0.1202, 0.035]]}}, "notes_on_the_results": {"notes": ["The relaxed crystal is itself among the listed phases, one from Alexandria.", "No moments survive from a start with parallel spins."]}, "run_times": {"relaxation_and_ground_state": ["The learned potential PET-MAD, first guess at the structure, which DFT may not use (16 atoms): 14 s on 4 vCPUs (AMD EPYC).", "r²SCAN single point, 2 runs (16 atoms): 18 s (96 k-points, light settings) and 31 s (24 k-points, spin-polarised) on 4 vCPUs (AMD EPYC).", "r²SCAN single point, 2 runs (16 atoms): 14 s (96 k-points, spin-polarised, light settings) and 15 s (240 k-points) on 16 vCPUs (AMD EPYC).", "r²SCAN relaxation (16 atoms, 96 k-points, 6 steps): 23 s on 16 vCPUs (AMD EPYC).", "r²SCAN single point with band energies (16 atoms, 120 k-points, bands at 112 k-points): 20 s on 16 vCPUs (AMD EPYC).", "r²SCAN single point with density of states (16 atoms, 54 k-points, 432-point k-mesh for the density of states): 21 s on 16 vCPUs (AMD EPYC).", "r²SCAN+SOC single point with density of states (16 atoms, 54 k-points, 432-point k-mesh for the density of states): 56 s on 16 vCPUs (AMD EPYC).", "Together these used 44 vCPU-minutes."]}}